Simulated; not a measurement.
{"formula": "ZrSe2", "space_group": "P6_3/mmc", "property": "refractive index and optical absorption", "method": {"name": "r²SCAN+rVV10 by independent particles, moved to HSE06's gap, without excitons, local fields, phonons or spin–orbit coupling", "program": "dft", "known_error": "In our tests on 54 crystals with direct gaps over 1.2 eV, it missed the refractive index measured below the gap by 3% on average, while Abbe numbers were about a quarter too high, and absorption near the edge was often only half the measured."}, "notes": ["Local fields would lower the index and the absorption most for light polarised perpendicular to its layers. In our tests on four layered semiconductors, that index less the one within the layers was 0.2 to 0.6 too high, so a large birefringence may be half the real one, and a small one many times too small or of the wrong sign.", "Coordinates of k are in the reciprocal axes of the conventional cell."], "caution": "Some of these results are doubtful; see the notes after them.", "structure": {"cell": {"a": 3.737, "c": 25.213}, "sites": [["Zr", "2a", 0, 0, 0], ["Zr", "2b", 0, 0, 0.25], ["Se", "4f", "1/3", "2/3", 0.0631], ["Se", "4f", "1/3", "2/3", 0.684]], "relaxed_in": "r²SCAN+rVV10", "starting_structure": "a calculated one from the Alexandria database"}, "values": {"refractive_index_at_long_wavelengths": 3.2, "electronic_permittivity": 10.3, "refractive_index_at_589_nm": 3.86, "refractive_index_at_589_nm_by_polarisation": {"across c": 4.35, "along c": 2.7}, "birefringence_at_long_wavelengths": 0.129, "birefringence_at_589_nm": 1.646, "abbe_number": null, "onset_of_direct_absorption_at_1_per_μm_eV": 1.41, "onset_above_band_gap_eV": 0.88, "onset_of_direct_absorption_at_10_per_μm_eV": 1.87, "direct_absorption_at_589_nm_per_μm": 17, "efficiency_of_an_ideal_solar_cell_0.5_μm_thick_by_direct_absorption_percent": 7.5}, "ground_state": {"method": "r²SCAN+rVV10", "program": "dft", "energy_above_hull_meV_per_atom": 86, "magnetic_order": "none"}, "notes_on_the_results": {"notes": ["Every transition is moved up by 0.47 eV, which makes the least direct gap 1.41 eV, as in HSE06. The band gap in HSE06 is 0.53 eV, and without phonons nothing is absorbed between the two.", "The transition across r²SCAN+rVV10's least direct gap, at a point near k = (0.33, 0, 0), is weak: its Kane energy 2|p|²/m is 0.21 eV, as a mean over polarisations (0.00 across c and 0.64 along c). The first transition at that point whose mean Kane energy is 1 eV or more lies 1.06 eV higher.", "Some polarisation reaches 1 per μm at 1.41 eV, and at 1.57 eV all of them do, a spread of 0.16 eV. By axis, it is first reached at 1.57 eV across c and 1.41 eV along c.", "Up to 8 eV, the mean ε₂, smoothed by 0.1 eV, has peaks of 14 at 2.5 eV and 11 at 5.8 eV.", "Light of 589 nm lies above the direct gap, so the index there is the real part of a complex one, which we haven't tested and which can change fast with the wavelength. The mean index doesn't rise from 656 nm to 486, where it is 4.02 and 3.68, so it has no Abbe number.", "Sunlight (AM1.5G) offers 65.6 mA/cm² above the band gap of 0.53 eV, of which a film 500 nm thick on a mirror, with no reflection at its front, absorbs 32.2 by direct transitions. With only the radiative loss of a perfect absorber with that gap, a film's efficiency would be 7.5%. With so indirect a gap a real film also absorbs with a phonon's help, as silicon does, and could be far more efficient.", "Spin–orbit coupling, which is left out, narrows the band gap by 0.06 eV, and may move the onsets by as much.", "The onsets share the error of HSE06's gap. In our tests on 27 semiconductors to which it gave under 1 eV, HSE06 missed the measured gap by 0.2 eV on average.", "The remaining notes are on the crystal's structure and ground state.", "The crystal lies 86 meV per atom above another structure of this formula, one from the Materials Project in space group P-3m1.", "In r²SCAN+rVV10, a gap as narrow as this crystal's is often half the real one, or less."]}, "run_times": {"this_property": ["HSE06 single point with band energies (12 atoms, 98 k-points, bands at 4 k-points): 60 s on 16 vCPUs (Intel Xeon).", "r²SCAN+rVV10 single point with independent-particle optics (12 atoms, 200 k-points, 164 bands, k·p interpolation between the k-points): 52 s on 4 vCPUs (AMD EPYC).", "r²SCAN+rVV10 single point with independent-particle optics (12 atoms, 200 k-points, 1 k-point for the optics, 39 empty bands): 22 s on 4 vCPUs (AMD EPYC).", "Together these used 21 vCPU-minutes."]}}